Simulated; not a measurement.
{"conductor": "Cu (fcc)", "space_group": "Fm-3m (225)", "shape": "a free-standing (110) film", "atoms_in_the_bare_cut's_repeat": "Cu32", "nominal_thickness_nm_at_r²SCAN's_lattice": 4.05, "series": ["The (110) films of Cu (fcc)"], "about": "The ballistic conductance counts the channels that are open along the current, with the atoms at rest. It's the most that this perfect periodic structure could pass, with ideal contacts, and isn't a resistivity: a real line conducts far less once it's longer than a mean free path, and roughness can scatter its surface's states most.", "method": "Plane-wave PAW DFT in VASP, in r²SCAN, PBEsol and RPBE, at 450 eV, with the datasets Cu, about 15 Å of vacuum and no dipole correction. The structure is r²SCAN's, and in PBEsol and RPBE it's scaled evenly to that method's own bulk volume, without being relaxed again. The self-consistent run, which gives the work function, has a Gaussian smearing of 0.06 eV, and k-points that span 96 Å or more. In its fixed potential we took the bands and their slopes at 234 k-points in r²SCAN. Our own script then continued each level linearly across its cell of that mesh, found the chemical potential at 300 K, and averaged the number of open channels over the electrons' energies. The bulk's values are calculated likewise, along the same direction. The nominal thickness is that of a layer that holds the conductor's atoms at the bulk's mean volume for an atom. The excess energy is at 0 K, over as much of the bulk crystal as its atoms make. 1 fΩ m² is 10⁻¹⁵ Ω m², and one quantum is 77.5 µS.", "structure_found_by": "It's a flat cut through the crystal. It keeps r²SCAN's bulk lattice along its plane, in the shortest repeat. PBEsol relaxed all its atoms, both as cut and from a shaken start with no symmetry. The shaken one ended no lower, to within 9 meV, so r²SCAN then relaxed the other. Longer repeats and other packings weren't searched, so it needn't be the lowest form, and a real film might reconstruct or break up. r²SCAN's relaxation has 0.1 eV of smearing, and k-points that span 40 Å or more. With those it also tried a start with parallel moments and one with mixed signs. No moment of 0.1 μB stayed that lowers the cell by 3 meV, so the final runs start with no spin.", "tests": "Our sums gave free electrons' exact conductance within 1% in one, two and three dimensions, but they can miscount at a node or a small gap, usually upwards, unless the mesh there is very fine. Several metals' bulk conductances are within about 1% of those that a second code, our DFT code, gave by another method, and CoSi's and CuAl2's within 3%. A finer mesh moved most tested bulks' by at most about 1%. In seven films, of Cu, Ru, Mo, NiAl, MoP, CoSi and NbAs, a cutoff of 600 eV, 5 Å more vacuum, denser k-points or a finer mesh for the bands moved r²SCAN's conductance by at most 1.1%, its excess energy by 0.4% and its work function by 0.03 eV (0.7%). ", "lab_check": "The conductance hasn't been checked against measurements. The work functions missed our check, on 24 clean faces of ten elements, in films of 1.5 nm or more, against Derry, Kern and Worth's recommended values (as arXiv:1902.07811 quotes them). On average r²SCAN's were 0.28 eV (5.9%) off, PBEsol's 0.20 eV (4.2%) and RPBE's 0.41 eV (8.7%), mostly too low, where our mark was 5%. Their changes between faces were 38 to 43% off, against a mark of 35%, though about 89% had the right sign.", "results": {"r²SCAN": {"ballistic_conductance_along": {"[1-10]": {"in_quanta_of_2e2_over_h_per_nm_of_width": 59.5, "per_area_of_the_cross_section_per_fOhm_m2": 1.14, "the_bulk's_per_fOhm_m2": 1.17, "over_the_bulk's": 0.97, "quanta_with_the_chemical_potential_shifted_by_eV": {"-0.2": 59.5, "-0.1": 59.4, "+0.1": 60.9, "+0.2": 61.5}, "conductivity_over_the_bulk's_if_all_states_had_one_lifetime": 0.928}, "[001]": {"in_quanta_of_2e2_over_h_per_nm_of_width": 50.3, "per_area_of_the_cross_section_per_fOhm_m2": 0.963, "the_bulk's_per_fOhm_m2": 1.11, "over_the_bulk's": 0.87, "quanta_with_the_chemical_potential_shifted_by_eV": {"-0.2": 48.9, "-0.1": 49.7, "+0.1": 50.6, "+0.2": 50.4}, "conductivity_over_the_bulk's_if_all_states_had_one_lifetime": 0.798}}, "density_of_states_at_the_chemical_potential_per_eV_and_atom_of_the_conductor": 0.279, "the_bulk's_density_of_states": 0.282, "work_function_eV": 4.35, "excess_energy_eV_per_atom": 0.063, "excess_energy_per_nominal_surface_J_m2": 1.79}, "PBEsol": {"lengths_scaled_by": 0.9966, "ballistic_conductance_along": {"[1-10]": {"in_quanta_of_2e2_over_h_per_nm_of_width": 60.1, "per_area_of_the_cross_section_per_fOhm_m2": 1.15, "the_bulk's_per_fOhm_m2": 1.18, "over_the_bulk's": 0.976, "quanta_with_the_chemical_potential_shifted_by_eV": {"-0.2": 60.1, "-0.1": 60.0, "+0.1": 61.6, "+0.2": 62.1}, "conductivity_over_the_bulk's_if_all_states_had_one_lifetime": 0.936}, "[001]": {"in_quanta_of_2e2_over_h_per_nm_of_width": 50.5, "per_area_of_the_cross_section_per_fOhm_m2": 0.97, "the_bulk's_per_fOhm_m2": 1.12, "over_the_bulk's": 0.868, "quanta_with_the_chemical_potential_shifted_by_eV": {"-0.2": 49.4, "-0.1": 50.0, "+0.1": 50.7, "+0.2": 50.5}, "conductivity_over_the_bulk's_if_all_states_had_one_lifetime": 0.797}}, "density_of_states_at_the_chemical_potential_per_eV_and_atom_of_the_conductor": 0.29, "the_bulk's_density_of_states": 0.295, "work_function_eV": 4.47, "excess_energy_eV_per_atom": 0.066, "excess_energy_per_nominal_surface_J_m2": 1.87}, "RPBE": {"lengths_scaled_by": 1.0272, "ballistic_conductance_along": {"[1-10]": {"in_quanta_of_2e2_over_h_per_nm_of_width": 58.7, "per_area_of_the_cross_section_per_fOhm_m2": 1.09, "the_bulk's_per_fOhm_m2": 1.12, "over_the_bulk's": 0.978, "quanta_with_the_chemical_potential_shifted_by_eV": {"-0.2": 58.6, "-0.1": 58.7, "+0.1": 59.9, "+0.2": 60.7}, "conductivity_over_the_bulk's_if_all_states_had_one_lifetime": 0.94}, "[001]": {"in_quanta_of_2e2_over_h_per_nm_of_width": 48.4, "per_area_of_the_cross_section_per_fOhm_m2": 0.903, "the_bulk's_per_fOhm_m2": 1.05, "over_the_bulk's": 0.86, "quanta_with_the_chemical_potential_shifted_by_eV": {"-0.2": 47.5, "-0.1": 48.0, "+0.1": 48.8, "+0.2": 48.8}, "conductivity_over_the_bulk's_if_all_states_had_one_lifetime": 0.78}}, "density_of_states_at_the_chemical_potential_per_eV_and_atom_of_the_conductor": 0.308, "the_bulk's_density_of_states": 0.309, "work_function_eV": 4.17, "excess_energy_eV_per_atom": 0.048, "excess_energy_per_nominal_surface_J_m2": 1.28}}, "agreement_on_the_conductance_per_area": {"[1-10]": {"range_across_methods_as_percent_of_their_mean": 5, "it_is": "within 3% of the bulk's in at least one method"}, "[001]": {"range_across_methods_as_percent_of_their_mean": 7, "it_is": "below the bulk's in every method"}}, "inside_the_film": {"about": "In r²SCAN. The shares of the conductance along [1-10] weigh each state by its projections on the atoms' spheres, which favour d orbitals.", "layers": 32, "spacings_of_the_top_layers_in_the_bulk_and_here_A": [[1.264, 1.14], [1.264, 1.317], [1.264, 1.254]], "percent_of_the_conductance_by_layer_from_the_top": [["Cu", 3.0], ["Cu", 3.1], ["Cu", 3.1], ["Cu", 3.0], ["Cu", 3.2], ["Cu", 3.1], ["Cu", 3.2], ["Cu", 3.1], ["Cu", 3.1], ["Cu", 3.1], ["Cu", 3.1], ["Cu", 3.1], ["Cu", 3.2], ["Cu", 3.2], ["Cu", 3.2], ["Cu", 3.2], ["Cu", 3.2], ["Cu", 3.2], ["Cu", 3.2], ["Cu", 3.2], ["Cu", 3.1], ["Cu", 3.1], ["Cu", 3.1], ["Cu", 3.1], ["Cu", 3.1], ["Cu", 3.2], ["Cu", 3.1], ["Cu", 3.2], ["Cu", 3.0], ["Cu", 3.1], ["Cu", 3.1], ["Cu", 3.0]], "surface_states": {"about": "States with over three quarters of their weight within 5 Å of the outermost atoms. We haven't tested which of them are topological.", "percent_of_the_conductance": 1, "percent_of_the_atoms_that_lie_there": 31}}, "structure_in_r²SCAN": {"repeat_A": [[2.5284, 0.0, 0.0], [0.0, 3.5756, 0.0]], "currents'_directions": {"[1-10]": [1.0, 0.0, 0.0], "[001]": [0.0, 1.0, 0.0]}, "atoms_A": [["Cu", 1.264, 1.788, 7.537], ["Cu", 0.0, 0.0, 8.677], ["Cu", 1.264, 1.788, 9.994], ["Cu", 0.0, 0.0, 11.249], ["Cu", 1.264, 1.788, 12.526], ["Cu", 0.0, 0.0, 13.786], ["Cu", 1.264, 1.788, 15.06], ["Cu", 0.0, 0.0, 16.326], ["Cu", 1.264, 1.788, 17.594], ["Cu", 0.0, 0.0, 18.861], ["Cu", 1.264, 1.788, 20.135], ["Cu", 0.0, 0.0, 21.4], ["Cu", 1.264, 1.788, 22.669], ["Cu", 0.0, 0.0, 23.936], ["Cu", 1.264, 1.788, 25.205], ["Cu", 0.0, 0.0, 26.465], ["Cu", 1.264, 1.788, 27.735], ["Cu", 0.0, 0.0, 28.995], ["Cu", 1.264, 1.788, 30.264], ["Cu", 0.0, 0.0, 31.531], ["Cu", 1.264, 1.788, 32.8], ["Cu", 0.0, 0.0, 34.065], ["Cu", 1.264, 1.788, 35.339], ["Cu", 0.0, 0.0, 36.606], ["Cu", 1.264, 1.788, 37.874], ["Cu", 0.0, 0.0, 39.14], ["Cu", 1.264, 1.788, 40.414], ["Cu", 0.0, 0.0, 41.674], ["Cu", 1.264, 1.788, 42.951], ["Cu", 0.0, 0.0, 44.206], ["Cu", 1.264, 1.788, 45.523], ["Cu", 0.0, 0.0, 46.663]]}, "run_times": ["r²SCAN relaxation of a bulk crystal, in VASP (1 atoms): 18 s on 16 vCPUs (AMD EPYC).", "r²SCAN bands of a bulk crystal, in VASP (1 atoms): 175 s on 16 vCPUs (AMD EPYC).", "PBEsol relaxation of a bulk crystal, in VASP, 2 runs (1 atoms): 5 to 10 s each on 16 vCPUs (AMD EPYC).", "PBEsol bands of a bulk crystal, in VASP (1 atoms): 83 s on 16 vCPUs (AMD EPYC).", "RPBE relaxation of a bulk crystal, in VASP, 2 runs (1 atoms): 6 to 14 s each on 16 vCPUs (AMD EPYC).", "RPBE bands of a bulk crystal, in VASP (1 atoms): 78 s on 16 vCPUs (AMD EPYC).", "PBEsol relaxation of a film, in VASP, 2 runs (32 atoms): 1,128 to 2,182 s each on 32 vCPUs (AMD EPYC, Intel Xeon).", "r²SCAN relaxation of a film, in VASP (32 atoms): 9,433 s on 32 vCPUs (Intel Xeon).", "r²SCAN single point of a film, in VASP, 2 runs (32 atoms): 4,201 to 5,698 s each on 32 vCPUs (Intel Xeon).", "r²SCAN bands of a film, in VASP (32 atoms): 11,289 s on 32 vCPUs (Intel Xeon).", "r²SCAN single point of a bulk crystal, in VASP (1 atoms): 209 s on 16 vCPUs (AMD EPYC).", "PBEsol bands of a film, in VASP (32 atoms): 5,848 s on 32 vCPUs (Intel Xeon).", "PBEsol single point of a bulk crystal, in VASP (1 atoms): 167 s on 16 vCPUs (AMD EPYC).", "RPBE bands of a film, in VASP (32 atoms): 8,069 s on 32 vCPUs (AMD EPYC).", "RPBE single point of a bulk crystal, in VASP (1 atoms): 144 s on 16 vCPUs (AMD EPYC)."]}